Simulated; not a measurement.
{"formula": "GaPSe2S2", "space_group": "P222", "property": "Pockels effect", "method": {"name": "r²SCAN perturbation theory for χ⁽²⁾, the Raman tensors and the Born charges, and r²SCAN+rVV10 finite displacements for the vibrations at Γ, in a clamped cell at 0 K and at low optical frequency", "program": "The DFT code, with our own scripts for combining those by Veithen, Gonze and Ghosez's formula", "known_error": "In our tests on ten bulk crystals with gaps over 1.5 eV in r²SCAN, a main entry was typically 16% from the measured one and 0.6 to 1.3 times it, but three or four times off against films of AlN and GaN, and other entries were rougher."}, "notes": ["r is in Voigt's notation, with x, y and z along a, b and c. Symmetry gives the entries that aren't listed, and all change sign in the inverted crystal.", "Each largest value is over all polarisations of the light and directions of the field. The field's sense, which isn't given, is the one that makes r positive, and its parts' signs follow that.", "A field E changes the refractive index n by −n³rE/2.", "The remaining notes are on the crystal's structure and ground state.", "The gap in r²SCAN+rVV10 is typically 20 to 30% too narrow, by our tests."], "structure": {"cell": {"a": 5.777, "b": 6.03, "c": 9.221}, "sites": [["Ga", "1a", 0, 0, 0], ["Ga", "1f", 0.5, 0, 0.5], ["P", "1b", 0.5, 0, 0], ["P", "1h", 0.5, 0.5, 0.5], ["Se", "4u", 0.2748, 0.2729, 0.3729], ["S", "4u", 0.2764, 0.1969, 0.8806]], "relaxed_in": "r²SCAN+rVV10", "starting_structure": "a calculated one, made by putting other elements into a structure from the Materials Project or the Crystallography Open Database and relaxing it with the learned potential PET-OMat"}, "values": {"largest_r_pm_per_V": 1.88, "largest_n3r_pm_per_V": 18.5, "largest_n3r_over_the_permittivity_along_the_field_pm_per_V": 2.74, "of_the_largest_r": {"light_polarised": "at θ = 45° from z and φ = 0° from x", "field": "along b", "electrons_part_pm_per_V": 1.32, "ions_part_pm_per_V": 0.56, "clamped_permittivity_along_the_field": 7.2, "vibrations_that_give_most": [{"frequency_cm-1": 113, "part_pm_per_V": 0.62, "kinetic_energy": "50% on S, 35% on Ga and 10% on P"}, {"frequency_cm-1": 264, "part_pm_per_V": 0.37, "kinetic_energy": "56% on Ga and 37% on Se"}, {"frequency_cm-1": 192, "part_pm_per_V": -0.22, "kinetic_energy": "76% on Se and 20% on Ga"}]}, "of_the_largest_n3r_over_the_permittivity": {"light_polarised": "at θ = 56° from z and φ = 40° from x", "field": "at θ = 47° from z and φ = 55° from x", "refractive_index": 2.176, "r_pm_per_V": 1.6, "electrons_part_pm_per_V": 1.39, "ions_part_pm_per_V": 0.21, "clamped_permittivity_along_the_field": 6.02, "vibrations_that_give_most": [{"frequency_cm-1": 113, "part_pm_per_V": 0.27, "kinetic_energy": "50% on S, 35% on Ga and 10% on P"}, {"frequency_cm-1": 264, "part_pm_per_V": 0.16, "kinetic_energy": "56% on Ga and 37% on Se"}]}, "r_pm_per_V": {"r52": 1.88, "r41": 1.27, "r63": 1.02}, "electrons_parts_pm_per_V": {"r52": 1.32, "r41": 1.23, "r63": 1.13}, "ions_parts_pm_per_V": {"r52": 0.56, "r41": 0.04, "r63": -0.11}, "refractive_indices_for_light_polarised": {"along a": 2.187, "along b": 2.263, "along c": 2.095}}, "ground_state": {"method": "r²SCAN+rVV10", "program": "dft", "energy_above_hull_meV_per_atom": 54, "magnetic_order": "none"}, "notes_on_the_results": {"notes": ["The electrons' response keeps r²SCAN's own gap, which is about 1.9 eV on its k-mesh, though a mesh can miss the band edges. The cell is clamped, as above its acoustic resonances, so the part that a piezoelectric strain adds is left out.", "The product n³r is largest for about the same light and field as r."]}, "run_times": {"this_property": ["r²SCAN DFPT Raman tensors and χ⁽²⁾ with their ground state (12 atoms, 48 k-points, further k-points of its own for the field's response): 2.5 min on 16 vCPUs (Intel Xeon).", "r²SCAN+rVV10 finite-difference Γ-point phonons with their ground state (12 atoms, 75 k-points): 6.1 min on 4 vCPUs (Intel Xeon 6975P-C).", "r²SCAN DFPT permittivity and Born charges with their ground state (12 atoms, 75 k-points, further k-points of its own for the field's response): 62 s on 4 vCPUs (Intel Xeon 6975P-C).", "Together these used 69 vCPU-minutes."]}}